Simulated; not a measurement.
{"formula": "Lu3Al5O12", "space_group": "Ia-3d", "property": "point defect", "of": {"defect": "interstitial O"}, "method": {"name": "r²SCAN supercell at one k-point, searched from several starting structures in PBEsol, corrected for its size, and set against HSE06's band edges", "program": "VASP 6.6.1, with our DFT code for the band edges and the permittivity, and pydefect 0.10.1 for the correction", "known_error": "This sort of defect wasn't checked systematically, but donors' levels deeper than 0.1 eV were 0.4 eV from measured ones on average, and anion vacancies' 0.6 eV; formation energies were 0.5 eV off for Schottky and Frenkel pairs, nearly all in halides, and a like calculation of neutral oxygen vacancies was 0.8 eV off."}, "notes": ["Each charge's spin was chosen at a k-point that splits degenerate levels, and in PBEsol unless another came close there, so a higher one may be the true one. Only its likeliest places were calculated, so a lower one may have been missed. Only the nearest neighbours are listed, so longer bonds may be left out.", "The remaining notes are on the crystal's structure and ground state.", "The gap in r²SCAN is typically 20 to 30% too narrow, by our tests."], "caution": "Some of these results are doubtful; see the notes after them.", "values": {"stable_charges": null, "transition_levels": null, "formation_energy_with_fermi_level_at_valence_band_top_eV": null, "formation_energy_with_fermi_level_in_mid_gap_eV": null}, "structure": {"cell": {"a": 11.898}, "sites": [["Lu", "24c", 0.125, 0, 0.25], ["Al", "16a", 0, 0, 0], ["Al", "24d", 0.375, 0, 0.25], ["O", "96h", 0.0298, 0.0522, 0.6495]], "relaxed_in": "r²SCAN", "starting_structure": "a calculated one from the Materials Project"}, "ground_state": {"method": "r²SCAN", "program": "our DFT code", "energy_above_hull_meV_per_atom": 0, "magnetic_order": "none"}, "notes_on_the_results": {"notes": ["Charges from +2 to −2 were calculated, in a supercell of 80 atoms whose images lie 10.3 Å apart. There, at one mean-value k-point, away from Γ, VASP relaxed 20 defect structures with PBEsol, and then, with r²SCAN, the best at each charge that the defect held. A relaxation stops, often at its first step in the second functional, once it is predicted to gain under 4 meV more in the first or 8 meV in the second, and that gain is counted. One that runs out of steps may have up to 50 meV left. The size correction (after Kumagai and Oba) uses a static permittivity of 11.7.", "The band edges are HSE06's, by our DFT code, 6.6 eV apart. Aligned by the mean electrostatic potential, HSE06's valence-band top lies 1.00 eV below r²SCAN's, and its conduction-band bottom 0.35 eV above r²SCAN's, whose gap is 5.29 eV with the supercell's settings. Unless it is said below, a deep level stays put while those edges move, so its depth changes by that edge's shift.", "The defect's levels aren't settled, since r²SCAN puts Lu's 4f levels so high that they make much of the valence-band top, and would take a hole that belongs elsewhere.", "What follows is what came out all the same, and none of it is settled. As the Fermi level rises through the gap, the defect's charge goes from +1 to 0, then −1, then −2. (+1/0) lies 0.24 eV above the valence-band top and 6.40 eV below the conduction-band bottom. (0/−1) isn't settled: it comes out 3.46 eV above the valence-band top and 3.18 eV below the conduction-band bottom, but would move towards the trapped hole's level by as much as that one is too deep. The crossing (0/−2) doesn't depend on that, and lies 3.57 eV above the valence-band top. (−1/−2) lies 3.67 eV above the valence-band top and 2.96 eV below the conduction-band bottom: its hole traps itself on a pair of O that were 2.19 Å apart. That comes from the closed shell's own orbital, counted from the band edge, which avoids the self-interaction that spreads such a carrier. This level moves with that edge, so HSE06's shift is no part of its depth.", "At a charge of −2, it has 2 Al at 1.76 Å and 2 Lu at 2.26 Å. At a charge of 0, it has 1 O at 1.53 Å. At a charge of +1, with one unpaired electron and 59% of the atoms' spin on two O, it has 1 O at 1.35 Å. At a charge of −1 the defect has the trapped hole. It is shared by two O, which close from 2.19 to 2.02 Å and hold 50% and 32% of its orbital.", "Formation energy, not settled: 3.33 eV with the Fermi level in mid-gap (3.09 eV at the valence-band top and −2.81 eV at the conduction-band bottom), under the conditions of growth that favour the defect most, with a chemical potential, counted from the element at 0 K, of −1.10 eV for O, in equilibrium with O₂ gas at 1000 K and 1 bar. Under the conditions that favour it least, it costs 4.43 eV more. Where the energy is below zero, the defect would form until it had moved the Fermi level.", "At a charge of −1 the defect can capture an electron from the conduction-band bottom, which frees 2.96 eV. Its luminescence isn't settled, since its levels aren't, so these numbers are only for information. The atoms then move, by 5.2 amu^½ Å in mass-weighted distance, and give 1.78 eV to phonons, so the emission peaks at 1.18 eV. Of that relaxation, 0.41 eV is the correction for the cell's size, mostly for the ions' polarisation beyond it. The motion and its forces are only those within the cell. By the forces that set off that motion, the phonons' mean energy is 76 meV, and so the Huang–Rhys factor is 23. That makes the band 0.87 eV wide at half its height in the cold, and 0.91 eV at 300 K. The two states' parabolas cross 0.20 eV up, which is the classical barrier to capture without light. Any error in HSE06's gap passes into these energies.", "(+1/0) lies inside r²SCAN's own valence band, and is in the gap only if it really stays put while that edge moves to HSE06's.", "These further numbers aren't settled. A state at a charge of +2 isn't counted, since this method can't put a further, loosely held hole on the same footing as the trapped first one. If it is counted, then by r²SCAN's own states, at +2, +1, 0, −1 and −2, without the trapped one, (+2/0) lies 0.42 eV above the valence-band top."]}, "run_times": {"this_property": ["Our DFT code, r²SCAN single point (80 atoms, 3×3×3 k-mesh): 28 s on 4 vCPUs (Intel Xeon 6975P-C).", "Our DFT code, HSE06 single point (80 atoms, 2×2×2 k-mesh): 4.0 min on 16 vCPUs (Intel Xeon).", "Our DFT code, r²SCAN single point with band energies (80 atoms, 3×3×3 k-mesh, bands at 4 k-points): 29 s on 4 vCPUs (AMD EPYC).", "Our DFT code, r²SCAN DFPT Γ-point phonons, permittivity and Born charges with their ground state (80 atoms, 3×3×3 k-mesh, further k-points of its own for the field's response): 3.8 min on 16 vCPUs (AMD EPYC).", "pydefect, finite-size charge corrections, 24 runs: 2 to 4 s each on 4 vCPUs, summing to 55 s.", "Its runs, timed or not, include those on the perfect crystal, and any on an element, but not those behind its hull of competing phases."]}}